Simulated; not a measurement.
{"formula": "LiBaSb", "space_group": "P6_3/mmc", "property": "phonon spectrum", "method": {"name": "harmonic phonons by finite displacements in r²SCAN+rVV10", "program": "The DFT code for the forces and phonopy 4.13 for the interpolation, with our own scripts for the force constants and sums", "known_error": "In our tests of r²SCAN on insulators without moments, the highest optical frequency at Γ, without any longitudinal shift, was typically 1.3% from the measured one (91 crystals) and the entropy at 298 K 1.2% (62), with nine in ten within about 6 and 4%, but one soft polar mode was 30% too low."}, "notes": ["The force constants are from frozen waves at 8 distinct wavevectors, on a superlattice that is at least 18 Å across.", "The LO–TO splitting is from Born charges and ε∞ found by perturbation theory with r²SCAN.", "The optical frequencies at Γ are without the shift of the longitudinal modes.", "The sums over the modes are given whether or not the crystal survives to each temperature, and leave out anharmonicity and thermal expansion.", "An instability between the calculated wavevectors could be missed, as could a weak one to a uniform strain.", "The Debye temperature is that of a Debye spectrum with the same mean frequency, and can lie far from the usual one, which rests on the sound waves.", "The dispersion's lines are in the reciprocal axes of the conventional cell, and run from Γ up to the wave that doubles the primitive cell. A point with * is interpolated, which is least sure for the lowest branches, and can make a real mode imaginary. At ζ = 0 the longitudinal modes have their shift for that direction.", "The values leave out spin–orbit coupling.", "The remaining notes are on the crystal's structure and ground state.", "Without spin–orbit coupling, a narrow gap in r²SCAN+rVV10 of a compound of Sb, Te, Hg or Tl can be too wide as well as too narrow.", "With spin–orbit coupling a gap in r²SCAN+rVV10 is usually too narrow, so it needn't be nearer the real one than the gap without."], "structure": {"cell": {"a": 4.905, "c": 9.107}, "sites": [["Li", "2c", "1/3", "2/3", 0.25], ["Ba", "2a", 0, 0, 0], ["Sb", "2d", "1/3", "2/3", 0.75]], "relaxed_in": "r²SCAN+rVV10", "starting_structure": "a measured one from the Crystallography Open Database"}, "values": {"has_imaginary_modes": false, "highest_frequency_cm-1": 348, "optical_frequencies_at_gamma_cm-1": [66, 66, 77, 77, 77, 88, 93, 93, 114, 217, 221, 330, 330, 332, 332], "highest_longitudinal_frequency_at_gamma_cm-1": 348, "frequencies_at_zone_boundary_cm-1": {"M": [36, 65, 67, 71, 73, 79, 86, 87, 88, 97, 110, 117, 222, 230, 326, 328, 341, 346], "A": [42, 42, 42, 42, 56, 56, 88, 88, 88, 88, 124, 124, 224, 224, 331, 331, 331, 331], "L": [63, 63, 68, 68, 74, 74, 86, 86, 87, 87, 113, 113, 232, 232, 327, 327, 344, 344]}, "dispersion_cm-1": {"(ζ, 0, 0)": {"ζ = 0": [0, 0, 0, 66, 66, 77, 77, 77, 88, 93, 114, 122, 217, 221, 331, 331, 332, 348], "ζ = 1/8*": [24, 24, 38, 61, 67, 78, 79, 82, 89, 93, 109, 121, 219, 221, 329, 331, 332, 347], "ζ = 1/4": [43, 44, 50, 69, 70, 78, 82, 87, 90, 92, 103, 118, 221, 224, 328, 329, 336, 347], "ζ = 3/8*": [40, 59, 59, 70, 76, 81, 85, 89, 90, 90, 108, 117, 221, 229, 326, 328, 339, 347], "ζ = 1/2": [36, 65, 67, 71, 73, 79, 86, 87, 88, 97, 110, 117, 222, 230, 326, 328, 341, 346]}, "(ζ, ζ, 0)": {"ζ = 0": [0, 0, 0, 66, 66, 77, 77, 77, 88, 93, 114, 122, 217, 221, 331, 331, 332, 348], "ζ = 1/6*": [48, 49, 52, 67, 76, 79, 85, 88, 90, 94, 104, 116, 221, 225, 329, 330, 337, 343], "ζ = 1/4": [45, 59, 67, 69, 80, 81, 87, 89, 96, 99, 107, 111, 223, 228, 328, 330, 337, 338], "ζ = 1/3*": [52, 52, 71, 79, 82, 82, 83, 83, 99, 107, 107, 110, 227, 227, 327, 330, 336, 336], "ζ = 1/2": [36, 65, 67, 71, 73, 79, 86, 87, 88, 97, 110, 117, 222, 230, 326, 328, 341, 346]}, "(0, 0, ζ)": {"ζ = 0": [0, 0, 0, 66, 66, 77, 77, 88, 93, 93, 114, 128, 217, 228, 331, 331, 332, 332], "ζ = 1/8*": [11, 11, 15, 64, 64, 79, 79, 85, 93, 93, 116, 128, 218, 228, 331, 331, 332, 332], "ζ = 1/4*": [22, 22, 29, 58, 58, 78, 82, 82, 92, 92, 119, 127, 220, 227, 331, 331, 332, 332], "ζ = 3/8*": [32, 32, 43, 50, 50, 68, 86, 86, 90, 90, 122, 126, 222, 226, 331, 331, 332, 332], "ζ = 1/2": [42, 42, 42, 42, 56, 56, 88, 88, 88, 88, 124, 124, 224, 224, 331, 331, 331, 331]}}, "density_of_states": {"bin_width_cm-1": 20, "percent_of_modes": [0, 2, 10, 17, 26, 11, 0, 0, 0, 0, 0, 11, 0, 0, 0, 0, 17, 5]}, "mean_frequency_cm-1": 153, "mean_frequency_by_element_cm-1": {"Li": 292, "Ba": 76, "Sb": 89}, "debye_temperature_of_the_mean_frequency_K": 293, "widest_gap_cm-1": 93, "branch_groups": [{"branches": 12, "range_cm-1": [0, 128], "kinetic_energy_percent": {"Sb": 49, "Ba": 49}}, {"branches": 2, "range_cm-1": [217, 233], "kinetic_energy_percent": {"Li": 96}}, {"branches": 4, "range_cm-1": [326, 348], "kinetic_energy_percent": {"Li": 98}}], "zero_point_energy_meV_per_atom": 28.4, "vibrational_free_energy_meV_per_atom": {"50 K": 27, "100 K": 21, "200 K": -4, "298 K": -40, "600 K": -192, "1000 K": -453}, "vibrational_entropy_J_per_K_mol_atoms": {"50 K": 6.9, "100 K": 16.7, "200 K": 30.3, "298 K": 39.4, "600 K": 56.2, "1000 K": 68.8}, "isochoric_heat_capacity_J_per_K_mol_atoms": {"50 K": 11.1, "100 K": 17.1, "200 K": 21.9, "298 K": 23.4, "600 K": 24.5, "1000 K": 24.8}, "isochoric_specific_heat_at_298_K_J_per_g_K": 0.264, "mean_on_site_force_constant_N_per_m": {"Li": 37, "Ba": 54, "Sb": 66}, "rms_displacement_along_one_axis_at_298_K_Å": {"Li": 0.152, "Ba": 0.112, "Sb": 0.105}, "rms_displacement_along_one_axis_at_0_K_Å": {"Li": 0.096, "Ba": 0.042, "Sb": 0.042}, "rms_displacement_by_axis_at_298_K_Å": {"Li": {"c": 0.193, "perpendicular to c": 0.126}, "Ba": {"c": 0.108, "perpendicular to c": 0.114}, "Sb": {"c": 0.124, "perpendicular to c": 0.094}}}, "ground_state": {"method": "r²SCAN+rVV10", "program": "dft", "energy_above_hull_meV_per_atom": 0, "magnetic_order": "none"}, "notes_on_the_results": {"notes": ["The zone's boundary is listed only where a wave doubles the cell. The softest mode there has 52% of its kinetic energy on Ba and 42% on Sb. Li moves furthest."]}, "run_times": {"this_property": ["r²SCAN+rVV10 single point (6 atoms, 192 k-points): 11 s on 4 vCPUs (AMD EPYC).", "r²SCAN+rVV10 single point, 27 runs: from 8 s (6 atoms, 192 k-points) to 29 s (24 atoms, 48 k-points) on 16 vCPUs (AMD EPYC), summing to 8.1 min.", "r²SCAN DFPT permittivity and Born charges with their ground state (6 atoms, 196 k-points, further k-points of its own for the field's response): 65 s on 4 vCPUs (Intel Xeon Platinum 8259CL).", "phonopy, phonon spectrum and thermal properties from given force constants (6 atoms): 2 s on 4 vCPUs (Intel Xeon).", "phonopy, phonon density of states from given force constants (6 atoms): 2 s on 4 vCPUs (AMD EPYC).", "phonopy, phonon dispersion from given force constants (6 atoms): 1 s on 4 vCPUs (Intel Xeon).", "Together these used 2.3 vCPU-hours."]}}